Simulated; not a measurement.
{"formula": "InAl7N8", "space_group": "Cm", "property": "a dopant's or impurity's charge states, levels and formation energy", "of": {"defect": "Sr on Al's site", "site": ["Al", "2a", 0.0872, 0, 0.6678]}, "series": ["Guests on Al's site in InAl7N8 (Cm)", "Sr on Al's site in different crystals"], "results": {"r²SCAN": {"method": {"name": "r²SCAN supercell at one k-point, searched from several starting structures in PBEsol, corrected for its size, and set against HSE06's band edges, with the energies of the states that are stable or nearly so from a larger supercell of 128 atoms", "program": "VASP 6.6.1 for the supercells and the alignment of the band edges, and our DFT code for the host's permittivities, gap in HSE06 and competing phases, with our own scripts for the search, the relaxations and the size correction", "known_error": "As it's run here, 23 levels of single acceptors were 0.20 eV from measured ones on average, or 48% of their mean depth, and mostly too deep. It gave no value for 1 more, which may be the harder ones. The tests of the method as it's run here weren't blind: the calculation, and our rules for which values count, were refined after results on those cases had been seen, though nothing was fitted to them. With earlier builds and no larger supercell, a blind test missed our pass mark on 15 acceptors, whose depths were 0.20 eV from measured ones on average (75% of the mean depth), and mostly too large. Localised holes have come out as much as 0.8 eV too deep, which for Zn in Ga₂O₃ was 108% of the measured depth. Formation energies were checked only for 8 interstitial 3d metals in Si, and were 0.43 eV (16%) from measured ones on average, and mostly too low.", "formation_energies": "They are VASP's, all lowered by 0.02 eV, which is our DFT code's difference from it on single points at a charge of −1, each with its own elements. That is because VASP's PAW files here are lighter."}, "values": {"host_band_gap_in_HSE06_eV": 4.53, "stable_charges": [0, -1], "further_charges_may_be_stable": true, "transition_levels": [{"charges": "0/-1", "rests_on": "the carrier's orbital in the distorted cell without it, which avoids self-interaction", "above_valence_band_eV": 1.41, "below_conduction_band_eV": 3.12, "kind": "hole localised at the defect"}], "formation_energy_with_fermi_level_at_valence_band_top_eV": {"0": 4.12, "-1": 5.53}, "formation_energy_with_fermi_level_in_mid_gap_eV": 3.27, "growth_for_these_energies": {"chemical_potentials_from_elements_at_0_K_eV": {"Sr": -2.06, "Al": -3.06}, "in_equilibrium_with": ["the phases into which the crystal would decompose, in its place", "elemental In", "solid InN from the Materials Project", "solid SrIn₆ from Alexandria", "solid AlN from the Materials Project"]}, "unpaired_electrons": {"0": 1, "-1": 0}, "capture_of_a_carrier": {"charge_before": 0, "captures": "electron", "zero_phonon_line_eV": 3.12, "relaxation_energy_eV": 0.64, "mean_phonon_energy_meV": 67, "huang_rhys_factor": 9.5, "classical_barrier_to_nonradiative_capture_eV": 2.42, "emission_peak_if_radiative_eV": 2.48, "emission_width_at_300_K_eV": 0.52}}, "bader_charges": {"method": "Bader's partition of r²SCAN's density in our DFT code, on VASP's structures and spins, in units of e. They are usually much smaller than formal charges.", "by_the_cell's_charge": {"+1": {"guest": 1.45, "atom_that_it_replaces": 2.49, "nearest_neighbours": [{"element": "N", "count": 4, "mean_charge": -2.08, "in_the_perfect_crystal": -2.44}]}, "−1": {"guest": 1.4, "atom_that_it_replaces": 2.49, "nearest_neighbours": [{"element": "N", "count": 4, "mean_charge": -2.35, "in_the_perfect_crystal": -2.44}]}}}, "second_code": {"method": "Our DFT code repeated the stable states in r²SCAN as single points on VASP's structures and spins, with its own PAW files and its own energies of the elements. It then searched each for a lower electronic state, with the spin free and the atoms held. The structures, the band edges, any change in a larger supercell and any hydrogen-like estimate are taken from the first calculation, so those aren't checked. For a localised carrier only the closed shell at its structure was repeated, since its energy is taken from that.", "levels_above_valence_band": {"(0/−1)": {"VASP_eV": 1.41, "dft_eV": 1.4, "difference_as_percent_of_the_gap": -0.3}}, "formation_energy_from_the_elements_in_mid_gap": {"VASP_eV": 4.29, "dft_eV": 4.27, "difference_as_percent": -0.5}, "search_by_charge": {"+1": "It found no state more than 0.05 eV lower.", "−1": "It found no state more than 0.05 eV lower."}}}, "HSE06": {"method": {"name": "HSE06 supercell at one k-point, with the atoms relaxed from where r²SCAN left them after a search in PBEsol, and also from where the other hybrid did, and corrected for its size, with r²SCAN's changes of energy in a larger supercell of 128 atoms", "program": "Our DFT code, after the semilocal runs in VASP 6.6.1, with our own scripts for the search, the relaxations and the size correction", "known_error": "As it's run here, 22 levels of single acceptors were 0.12 eV from measured ones on average, or 29% of their mean depth. It gave no value for 2 more, which may be the harder ones. The tests of the method as it's run here weren't blind: the calculation, and our rules for which values count, were refined after results on those cases had been seen, though nothing was fitted to them. It usually binds a localised hole less deeply than the study in r²SCAN does."}, "values": {"host_band_gap_eV": 4.54, "stable_charges": [1, 0, -1], "transition_levels": [{"charges": "+1/0", "above_valence_band_eV": 0.5, "below_conduction_band_eV": 4.04}, {"charges": "0/-1", "above_valence_band_eV": 1.09, "below_conduction_band_eV": 3.45}], "capture_of_a_carrier": {"charge_before": 0, "captures": "electron", "zero_phonon_line_eV": 3.45, "relaxation_energy_eV": 0.73, "mean_phonon_energy_meV": 67, "huang_rhys_factor": 10.9, "classical_barrier_to_nonradiative_capture_eV": 2.55, "emission_peak_if_radiative_eV": 2.72, "emission_width_at_300_K_eV": 0.56}}}, "DD-RSH-CAM": {"method": {"name": "DD-RSH-CAM supercell at one k-point, with the atoms relaxed from where r²SCAN left them after a search in PBEsol, and also from where the other hybrid did, and corrected for its size, with r²SCAN's changes of energy in a larger supercell of 128 atoms", "program": "Our DFT code, after the semilocal runs in VASP 6.6.1, with our own scripts for the search, the relaxations and the size correction", "known_error": "As it's run here, 20 levels of single acceptors were 0.53 eV from measured ones on average, or 122% of their mean depth, and mostly too deep. We count that as a miss. It gave no value for 4 more, which may be the harder ones. The tests of the method as it's run here weren't blind: the calculation, and our rules for which values count, were refined after results on those cases had been seen, though nothing was fitted to them. Localised holes have come out over 1 eV too deep, which for Li in MgO is over 150% of the measured depth."}, "values": {"host_band_gap_eV": 5.22, "stable_charges": [2, 1, 0, -1], "transition_levels": [{"charges": "+2/+1", "above_valence_band_eV": 0.54, "below_conduction_band_eV": 4.68}, {"charges": "+1/0", "above_valence_band_eV": 1.11, "below_conduction_band_eV": 4.11}, {"charges": "0/-1", "above_valence_band_eV": 1.69, "below_conduction_band_eV": 3.52}], "capture_of_a_carrier": {"charge_before": 0, "captures": "electron", "zero_phonon_line_eV": 3.52, "relaxation_energy_eV": 0.79, "mean_phonon_energy_meV": 67, "huang_rhys_factor": 11.8, "classical_barrier_to_nonradiative_capture_eV": 2.36, "emission_peak_if_radiative_eV": 2.73, "emission_width_at_300_K_eV": 0.58}}}}, "agreement": "The functionals r²SCAN, HSE06 and DD-RSH-CAM agree that this defect can turn negative (an acceptor level), but not on whether it can also turn positive (a donor level): in r²SCAN it is stable at a charge of 0 and −1; in HSE06 at +1, 0 and −1; in DD-RSH-CAM at +2, +1, 0 and −1. A level counts here however deep it is, and needn't dope the crystal. In r²SCAN a state at a disputed charge isn't counted, so that difference may not be real. Further charges may be stable in r²SCAN. Of the levels that can be compared, (+1/0) differs most: HSE06 and DD-RSH-CAM put it 11% and 21% of the way up their gaps, and differ by 10% of the gap. These results aren't independent: the hybrids start from r²SCAN's structures and spins, or from each other's, and try no other charge, and r²SCAN takes HSE06's band edges.", "formation_energy_from_the_elements_in_mid_gap": {"about": "The guest comes from its element at 0 K, and any atom that it replaces returns to its own, so no compound limits their chemical potentials. The Fermi level is in the middle of HSE06's gap, and each method has its own lowest charge there. The elements have r²SCAN's structures and magnetic orders in each method, but for weak moments and moves worth under 0.05 eV, and any change that r²SCAN found in a larger supercell is added in each. Unless it's noted otherwise, the r²SCAN and rev-vdW-DF2 values are VASP's, shifted by our DFT code's difference from it on single points in r²SCAN. The HSE06 value comes from the same code and supercells as its levels, with no dispersion forces. The rev-vdW-DF2 value comes from single points in VASP on r²SCAN's structures and spins, at each charge within 0.5 eV of the lowest in r²SCAN. HSE06's and rev-vdW-DF2's formation energies haven't been checked against measurements.", "r²SCAN": {"program": "VASP, shifted towards our DFT code", "charge": -1, "energy_eV": 4.27}, "HSE06": {"program": "our DFT code", "charge": -1, "energy_eV": 4.25, "by_charge_with_fermi_level_at_valence_band_top_eV": {"+1": 4.94, "0": 5.44, "−1": 6.53}}, "rev-vdW-DF2": {"program": "VASP, shifted towards our DFT code", "charge": -1, "energy_eV": 4.15}, "agreement": {"on_the_sign": "they agree", "spread_eV": 0.12, "spread_as_percent_of_the_mean_size": 3}}, "explaining_quantities": {"about": "These are for the first supercell, and the charges that came out stable, except those whose energy is only an estimate. Each functional relaxes from the last one's structure, and stops once it's predicted to gain under 8 meV more (16 in r²SCAN, after its first step), so distances may be a few hundredths of an Å off its own minimum, or still the last one's. One k-point can split bonds that should be equal, by as much as 6% for a soft centre in a narrow gap, and so a splitting of that size doesn't show a real distortion. A guest's move off its site may be false too. Orbitals are Kohn–Sham ones at the supercell's one k-point, which misses the band edges, and count from that functional's own valence-band top with no correction for the cell's charge, so they aren't transition levels. The nearest atoms needn't all be bonded.", "host_band_edges_on_r²SCAN's_structure_with_the_mean_potentials_aligned": {"r²SCAN": {"valence_band_top_eV": 0.0, "conduction_band_bottom_eV": 3.81}, "HSE06": {"valence_band_top_eV": -0.63, "conduction_band_bottom_eV": 3.9}}, "host_static_permittivity_in_r²SCAN_principal_values": [8.3, 8.3, 9.5], "r²SCAN": {"moments_and_shares": "within VASP's atomic spheres", "nearest_atoms_of_the_replaced_atom_Å": {"N": [1.89, 1.92, 1.92, 1.92]}, "by_charge": {"+1": {"is_settled": false, "nearest_atoms_Å": {"N": [2.33, 2.33, 2.37, 2.39]}, "guest_off_its_site_Å": 0.09, "largest_move_of_a_host_atom_Å": 0.49, "the_cell's_moment_μB": 2, "moment_on_the_guest_μB": 0.13, "highest_filled_orbital": {"eV": 0.08, "percent_on_the_guest": 12}, "lowest_empty_orbital": {"eV": 0.34, "percent_on_the_guest": 14}}, "0": {"nearest_atoms_Å": {"N": [2.33, 2.33, 2.33, 2.39]}, "guest_off_its_site_Å": 0.13, "largest_move_of_a_host_atom_Å": 0.58, "percent_of_the_trapped_carrier_on_the_guest": 14}, "-1": {"nearest_atoms_Å": {"N": [2.33, 2.34, 2.34, 2.39]}, "guest_off_its_site_Å": 0.07, "largest_move_of_a_host_atom_Å": 0.52, "the_cell's_moment_μB": 0, "highest_filled_orbital": {"eV": 0.31, "percent_on_the_guest": 10}, "lowest_empty_orbital": {"eV": 4.71, "percent_on_the_guest": 2}}}}, "HSE06": {"moments_and_shares": "Hirshfeld's and Voronoi's, in our DFT code", "nearest_atoms_of_the_replaced_atom_Å": {"N": [1.89, 1.92, 1.92, 1.92]}, "by_charge": {"+1": {"nearest_atoms_Å": {"N": [2.32, 2.34, 2.35, 2.36]}, "guest_off_its_site_Å": 0.14, "largest_move_of_a_host_atom_Å": 0.53, "the_cell's_moment_μB": 2, "moment_on_the_guest_μB": 0.14, "highest_filled_orbital": {"eV": 0.02, "percent_on_the_guest": 5}, "lowest_empty_orbital": {"eV": 1.34, "percent_on_the_guest": 8}}, "0": {"nearest_atoms_Å": {"N": [2.33, 2.33, 2.34, 2.39]}, "guest_off_its_site_Å": 0.13, "largest_move_of_a_host_atom_Å": 0.58, "the_cell's_moment_μB": 1, "moment_on_the_guest_μB": 0.07, "highest_filled_orbital": {"eV": 0.08, "percent_on_the_guest": 6}, "lowest_empty_orbital": {"eV": 1.64, "percent_on_the_guest": 7}}, "-1": {"nearest_atoms_Å": {"N": [2.31, 2.33, 2.33, 2.38]}, "guest_off_its_site_Å": 0.06, "largest_move_of_a_host_atom_Å": 0.5, "the_cell's_moment_μB": 0, "highest_filled_orbital": {"eV": 0.24, "percent_on_the_guest": 5}, "lowest_empty_orbital": {"eV": 5.48, "percent_on_the_guest": 1}}}}, "DD-RSH-CAM": {"moments_and_shares": "Hirshfeld's and Voronoi's, in our DFT code", "nearest_atoms_of_the_replaced_atom_Å": {"N": [1.89, 1.92, 1.92, 1.92]}, "by_charge": {"+2": {"nearest_atoms_Å": {"N": [2.3, 2.33, 2.36, 2.37]}, "guest_off_its_site_Å": 0.1, "largest_move_of_a_host_atom_Å": 0.5, "the_cell's_moment_μB": 3, "moment_on_the_guest_μB": 0.22, "highest_filled_orbital": {"eV": -0.16, "percent_on_the_guest": 4}, "lowest_empty_orbital": {"eV": 2.29, "percent_on_the_guest": 8}}, "+1": {"nearest_atoms_Å": {"N": [2.31, 2.33, 2.36, 2.37]}, "guest_off_its_site_Å": 0.12, "largest_move_of_a_host_atom_Å": 0.52, "the_cell's_moment_μB": 2, "moment_on_the_guest_μB": 0.15, "highest_filled_orbital": {"eV": -0.02, "percent_on_the_guest": 5}, "lowest_empty_orbital": {"eV": 2.47, "percent_on_the_guest": 9}}, "0": {"nearest_atoms_Å": {"N": [2.33, 2.33, 2.34, 2.39]}, "guest_off_its_site_Å": 0.13, "largest_move_of_a_host_atom_Å": 0.58, "the_cell's_moment_μB": 1, "moment_on_the_guest_μB": 0.07, "highest_filled_orbital": {"eV": 0.05, "percent_on_the_guest": 6}, "lowest_empty_orbital": {"eV": 2.87, "percent_on_the_guest": 8}}, "-1": {"nearest_atoms_Å": {"N": [2.31, 2.34, 2.33, 2.39]}, "guest_off_its_site_Å": 0.06, "largest_move_of_a_host_atom_Å": 0.5, "the_cell's_moment_μB": 0, "highest_filled_orbital": {"eV": 0.22, "percent_on_the_guest": 5}, "lowest_empty_orbital": {"eV": 6.25, "percent_on_the_guest": 1}}}}}, "structure": {"host": {"relaxed_in": "r²SCAN", "relaxed_by": "our DFT code", "cell": {"a": 10.17, "b": 6.315, "c": 7.464, "beta": 132.77}, "sites": [["In", "2a", 0, 0, 0], ["Al", "2a", 0.0872, 0, 0.6678], ["Al", "2a", 0.5008, 0, 0.0076], ["Al", "2a", 0.5767, 0, 0.6676], ["Al", "4b", 0.2497, 0.2528, 0.5039], ["Al", "4b", 0.3373, 0.2498, 0.1753], ["N", "2a", 0.2086, 0, 0.0022], ["N", "2a", 0.277, 0, 0.6695], ["N", "2a", 0.6919, 0, 0.0059], ["N", "2a", 0.7506, 0, 0.6437], ["N", "4b", 0.0273, 0.2674, 0.1858], ["N", "4b", 0.439, 0.2528, 0.5054]], "starting_structure": "an ordered model of a disordered alloy, made by putting other elements into a structure from the Materials Project or the Crystallography Open Database and relaxing it with the learned potential PET-OMat"}, "defect_in_r²SCAN": {"supercell_vectors_Å": [[-5.07, 6.315, 5.478], [5.07, 6.315, -5.478], [-5.1, 6.315, -5.481]], "the_16_nearest_atoms_from_the_guest_by_charge_Å": {"+1, not settled": [["N", -0.75, -1.92, -1.08], ["N", -0.76, 1.92, -1.08], ["N", -0.53, 0.0, 2.31], ["N", 2.39, 0.0, 0.05], ["N", -3.16, 0.0, -0.15], ["In", -2.61, 0.0, 1.84], ["Al", 0.05, -1.65, -2.77], ["Al", 0.05, 1.64, -2.77], ["Al", -2.62, -1.63, -0.93], ["Al", -2.62, 1.63, -0.93], ["Al", 2.67, 1.6, -0.89], ["Al", 2.67, -1.6, -0.89], ["Al", -0.01, -3.25, 0.01], ["Al", -0.01, 3.25, 0.01], ["Al", 2.69, 0.0, 1.9], ["Al", 0.07, 1.65, 2.92]], "0": [["N", -0.8, 1.84, -1.19], ["N", -0.66, 0.0, 2.24], ["N", -0.8, -1.84, -1.19], ["N", 2.39, 0.0, -0.09], ["Al", 2.64, 0.0, 1.78], ["In", -2.72, 0.0, 1.69], ["Al", -0.11, 3.2, -0.17], ["Al", -0.11, -3.21, -0.17], ["Al", 2.59, 1.61, -1.04], ["Al", 2.59, -1.62, -1.04], ["Al", -0.01, -1.66, 2.79], ["Al", -0.01, 1.66, 2.79], ["Al", -2.63, -1.62, -1.08], ["Al", -2.63, 1.62, -1.08], ["N", -3.27, 0.0, -0.3], ["Al", -0.05, 1.64, -2.86]], "-1": [["N", -0.63, 0.0, 2.24], ["N", -0.9, -1.89, -1.05], ["N", -0.9, 1.89, -1.05], ["N", 2.39, 0.0, 0.08], ["Al", 2.55, 1.62, -0.86], ["Al", 2.55, -1.62, -0.86], ["Al", -0.12, -1.66, -2.69], ["Al", -0.12, 1.66, -2.69], ["Al", 2.55, 0.0, 1.96], ["Al", -0.18, 3.21, 0.01], ["Al", -0.18, -3.21, 0.01], ["In", -2.67, 0.0, 1.87], ["Al", -2.71, -1.62, -0.9], ["Al", -2.71, 1.62, -0.9], ["Al", -0.09, 1.59, 2.91], ["Al", -0.09, -1.59, 2.91]]}}}, "notes": {"on all the methods": ["Charges from +3 to −1 were calculated, in a supercell of 64 atoms whose images lie 9.8 Å apart. There, at one mean-value k-point, away from Γ, VASP relaxed 115 defect structures with PBEsol, and then, with r²SCAN, the best at each charge that the defect held. A relaxation stops, often at its first step in the second functional, once it is predicted to gain under 4 meV more in the first or 8 meV in the second (16 after its first step), and that gain is counted. One that runs out of steps may have up to 50 meV left. The size correction (after Kumagai and Oba) uses a static permittivity of 8.3 to 9.5 by axis. Of the structures in PBEsol, 12 began from random distortions on the reported site, at charges of +1, 0 and −1. Where PBEsol left other forms near the best there, the lowest few were relaxed in r²SCAN too. Last, one in PBEsol began from the best structure of a nearby charge. That stage found no clearly lower state that is counted. Each of three sites of Al had its own search through the charges. The numbers here are for the site Al1, on which the defect costs least in r²SCAN, to within 0.05 eV, at a charge of 0. Of the five sites that Al has, only three were calculated.", "The levels on the other sites are only for information, and are from r²SCAN's energies in the first supercell, counted from HSE06's valence-band top. On Al5 it costs 0.22 eV more in mid-gap, and has (+1/0) unsettled at 0.71 eV; (0/−1) at 1.42 eV. On Al4 it costs 0.83 eV more in mid-gap, and has (+3/+1) at 0.08 eV; (+1/0) unsettled at 0.76 eV; (0/−1) at 1.52 eV, though not all of that is settled.", "Only the nearest neighbours are listed, so longer bonds may be left out.", "An element's sites are numbered in the order in which the structure lists them.", "Every value leaves out spin–orbit coupling, which in r²SCAN hardly changes the host's gap.", "The host was relaxed with its symmetry kept. On a coarser k-mesh that both codes took, VASP's gap with the supercell's PAW files differs from our DFT code's in HSE06 by −0.011 eV (−0.2%), and in DD-RSH-CAM by −0.041 eV (−0.8%). The conduction-band bottom is set by our DFT code's gap, so depths below it from VASP's cells would change by as much against VASP's own.", "DD-RSH-CAM's share of exact exchange comes from the electronic permittivity in r²SCAN, and wasn't made self-consistent. Fitted to the screening in the random-phase approximation on r²SCAN's bands, its inverse range is 1.43 Å⁻¹.", "The search can still miss a lower structure. In 91 settled defects of a random sample, twelve further random starting structures at each charge that they held lowered the least energy at some Fermi level by over 0.1 eV in 11, in r²SCAN's first supercell. The median of those falls was 0.4 eV (17% of the gap), and the largest 1.9 eV. Counting unstable charges too, 27 of 424 states fell by over 0.1 eV. This record's values include no such further random structures.", "To scale any error here, 0.1 eV is 2.2% of this crystal's gap in HSE06. The tests and other runs of ours that the methods' notes cite mostly used earlier builds of the programs."], "on r²SCAN": ["Aligned by the mean electrostatic potential, HSE06's valence-band top lies 0.63 eV below r²SCAN's, and its conduction-band bottom 0.09 eV above r²SCAN's, whose gap is 3.81 eV with the supercell's settings. Unless it is said below, a deep level stays put while those edges move, so its depth changes by that edge's shift.", "With r²SCAN, VASP also relaxed the states that are stable or nearly so in a larger supercell, of 128 atoms whose images lie 12.0 Å apart, and corrected them likewise. That changed their energies by +0.01 eV at +1, +0.07 eV at 0, +0.06 eV at 0 with the hole trapped and +0.13 eV at −1. The results include those changes, while the structures and the relaxation that follows a capture are the first cell's. Any other charge takes the change of the nearest one that was repeated without a trapped carrier. Counting from the valence-band top, the first cell alone gave (+1/0) unsettled at 0.53 eV; (0/−1) at 1.35 eV. A still larger cell might move the formation energy by up to as much again, either way.", "At the level (0/−1) the hole is localised on a single N (one with 2 Al, 1 In and 1 Sr neighbours). Its energy is taken from the orbital that it empties, in the distorted cell with that orbital filled, since r²SCAN would spread it out, and moves with the valence-band top from r²SCAN to HSE06.", "At a charge of −1, it has 4 N at 2.33 to 2.39 Å, where Al had 4 N at 1.89 to 1.92 Å. At a charge of +1, with two unpaired electrons and 63% of the atoms' spin on three N, it has 4 N at 2.33 to 2.39 Å, where Al had 4 N at 1.89 to 1.92 Å. At a charge of 0 the defect has the localised hole. 60% of its orbital is on one N, with 14% on one Sr nearby. The N's 2 bonds to Al, of 1.81 Å, lengthen by 0.06 Å, its bond to In, of 2.07 Å, lengthens by 0.06 Å, and its bond to Sr, of 2.33 Å, hardly changes.", "By these energies the crystal can't form from N₂ at 1000 K and 1 bar (−1.03 eV for N), so, of the growths that its competing phases allow, the one that needs the least of that gas is taken, whether or not it is the best. These energies put the crystal 45 meV per atom above its competing phases of other formulas, so it is taken as level with them, which narrows the chemical potentials' range or fixes them.", "At a charge of 0 the defect can capture an electron from the conduction-band bottom, which frees 3.12 eV. The atoms then move, by 2.4 amu^½ Å in mass-weighted distance, and give 0.64 eV to phonons, so the emission peaks at 2.48 eV. Of that relaxation, 0.22 eV is the correction for the cell's size, mostly for the ions' polarisation beyond it. The motion and its forces are only those within the cell. By the forces that set off that motion, the phonons' mean energy is 67 meV, and so the Huang–Rhys factor is 9.5. That makes the band 0.49 eV wide at half its height in the cold, and 0.52 eV at 300 K. The two states' parabolas cross 2.4 eV up, which is the classical barrier to capture without light. Any error in HSE06's gap passes into these energies. Stiff modes rule the phonons' mean energy, so the Huang–Rhys factor is a lower bound. In our tests of an earlier version of this method in GaN, emission peaks were 0.15 to 0.9 eV too low, or 4 to 26% of its gap.", "The energy at a charge of +1 turns on whether one of its orbitals shifts with a band edge from r²SCAN to HSE06, so neither that nor its levels are settled. Whether a charge more positive than 0 is stable isn't known, since that turns on an energy that this method can't give.", "These numbers aren't settled, and are only for information. With the Fermi level at the valence-band top, the formation energy came out at 5.46 eV at a charge of +3, 4.60 eV at +2 and 3.54 eV at +1. Counted from the valence-band top, the runs put the level (+1/0) at 0.58 eV.", "The supercell's shape and volume were held, and the strain around this Sr reaches its images, so the formation energies may be too high or too low.", "HSE06 often makes so wide a gap too narrow, by a few tenths of an eV or, in the widest, by over 2 eV, so levels may lie further from one edge or both than is given, and one just inside the true gap may be missed. The edges' error also passes into the formation energies of charged states, and of those with a shallow or localised carrier.", "The chemical potentials rest on energies at 0 K in r²SCAN, by our DFT code, of the elements, the host and any competing phases, each relaxed within its symmetry and searched for lower magnetic states in small cells. Those phases were picked from lists of known and predicted crystals by earlier calculations and learned potentials' estimates, so one may have been missed. Unmeasured cells that seem to be only the host with a little of the guest weren't counted.", "The potentials depend on a compound of which our lists have no measured structure. If it isn't really so stable, the defect would usually cost less."], "on HSE06": ["Our DFT code then relaxed the perfect cell and seven of the defect's structures in HSE06, on the same lattice. The perfect cell's atoms moved by up to 0.01 Å, which gained 0.01 eV, and the defect's structures were given the same moves beforehand. The valence-band top and the gap of 4.54 eV are HSE06's by our DFT code for the crystal's own cell, whose atoms were relaxed likewise, but on a k-mesh and with its symmetry kept. That widened the gap by 0.01 eV.", "At each structure's end our DFT code searched for a lower electronic state, with the net spin free. The atoms were held in that search, so it can miss a state that is lower only once they have moved. For the states that count it found none more than 0.03 eV lower.", "At a charge of +2 the defect was also relaxed from the structure and spin that it has in DD-RSH-CAM, which gave no clearly lower state that it holds tightly.", "With r²SCAN, VASP also relaxed the states that are stable or nearly so in a larger supercell, of 128 atoms whose images lie 12.0 Å apart, and corrected them likewise. That changed their energies by +0.01 eV at +1, +0.06 eV at 0 and +0.13 eV at −1. HSE06 wasn't run in that cell, and its energies at those charges are given the same changes. Any other charge takes the change of the nearest one that was repeated without a trapped carrier. Where its own hole is spread and not trapped, that state takes the change of the one without it.", "As the Fermi level rises through the gap, the defect's charge goes from +1 to 0, then −1. (+1/0) lies 0.50 eV above the valence-band top and 4.04 eV below the conduction-band bottom. (0/−1) lies 1.09 eV above the valence-band top and 3.45 eV below the conduction-band bottom.", "Counting from the valence-band top, the study from r²SCAN's energies, in HSE06's gap of 4.53 eV on r²SCAN's structure, has (+1/0) unsettled at 0.58 eV; (0/−1) at 1.41 eV. That study's energy at a charge of 0 isn't plain r²SCAN's, whose self-interaction tends to spread a carrier. The trapped hole's energy is taken from its orbital, as calculated in the same structure without that carrier. Not all of that study's levels are settled.", "At a charge of −1, it has 4 N at 2.31 to 2.38 Å, where Al had 4 N at 1.89 to 1.92 Å. At a charge of 0, with one unpaired electron and 66% of the atoms' spin on one N, it has 4 N at 2.33 to 2.39 Å, where Al had 4 N at 1.89 to 1.92 Å. At a charge of +1, with two unpaired electrons and 66% of the atoms' spin on two N, it has 4 N at 2.32 to 2.36 Å, where Al had 4 N at 1.89 to 1.92 Å.", "The defect's own relaxation in HSE06 gained 0.08 eV at +3, 0.16 eV at +2, 0.18 eV at +1, 0.03 eV at 0 and 0.01 eV at −1. With self-interaction taken out, the study in r²SCAN traps a hole 1.41 eV from the valence-band top, at a charge of 0. Methods can differ by half an eV or more on such a carrier, even on one structure.", "At a charge of 0 the defect can capture an electron from the conduction-band bottom, which frees 3.45 eV. The atoms then move, by 2.5 amu^½ Å in mass-weighted distance, and give 0.73 eV to phonons, so the emission peaks at 2.72 eV. Of that relaxation, 0.20 eV is the correction for the cell's size, mostly for the ions' polarisation beyond it. The motion and its forces are only those within the cell. By the forces that set off that motion, the phonons' mean energy is 67 meV, and so the Huang–Rhys factor is 11. That makes the band 0.52 eV wide at half its height in the cold, and 0.56 eV at 300 K. The two states' parabolas cross 2.5 eV up, which is the classical barrier to capture without light. Any error in HSE06's gap passes into these energies. Stiff modes rule the phonons' mean energy, so the Huang–Rhys factor is a lower bound. This hybrid's light, as it's calculated here, wasn't checked against measurement.", "HSE06 often makes so wide a gap too narrow, by a few tenths of an eV or, in the widest, by over 2 eV, so levels may lie further from one edge or both than is given, and one just inside the true gap may be missed.", "The search can miss holes that are trapped on separate anions, and the hybrid was given a further start for them only where its notes say so, on one choice of atoms. So a state with several holes may lie lower than any here, by some tenths of an eV or more, which would move or add levels on the valence band's side."], "on DD-RSH-CAM": ["Our DFT code then relaxed the perfect cell and eight of the defect's structures in DD-RSH-CAM, on the same lattice. The perfect cell's atoms moved by up to 0.01 Å, which gained 0.01 eV, and the defect's structures were given the same moves beforehand. The valence-band top and the gap of 5.22 eV are DD-RSH-CAM's by our DFT code for the crystal's own cell, whose atoms were relaxed likewise, but on a k-mesh and with its symmetry kept. That widened the gap by 0.01 eV. DD-RSH-CAM's share of exact exchange falls from 100% at short range to 22% at long range, which is the inverse of the crystal's electronic permittivity, and is half way between at 0.3 Å.", "The study in r²SCAN doesn't give +2 as a stable charge. In the hybrid, our test of the orbitals doesn't show the last carriers there to be the band's own. They may still lie largely on the host's atoms, so that charge is less sure.", "At each structure's end our DFT code searched for a lower electronic state, with the net spin free. The atoms were held in that search, so it can miss a state that is lower only once they have moved. For the states that count it found none more than 0.03 eV lower.", "At a charge of +2 the defect was also relaxed from the structure and spin that it has in HSE06, which gave no clearly lower state that it holds tightly.", "With r²SCAN, VASP also relaxed the states that are stable or nearly so in a larger supercell, of 128 atoms whose images lie 12.0 Å apart, and corrected them likewise. That changed their energies by +0.01 eV at +1, +0.06 eV at 0 and +0.13 eV at −1. DD-RSH-CAM wasn't run in that cell, and its energies at those charges are given the same changes. Any other charge takes the change of the nearest one that was repeated without a trapped carrier. Where its own hole is spread and not trapped, that state takes the change of the one without it.", "As the Fermi level rises through the gap, the defect's charge goes from +2 to +1, then 0, then −1. (+2/+1) lies 0.54 eV above the valence-band top and 4.68 eV below the conduction-band bottom. (+1/0) lies 1.11 eV above the valence-band top and 4.11 eV below the conduction-band bottom. (0/−1) lies 1.69 eV above the valence-band top and 3.52 eV below the conduction-band bottom.", "Counting from the valence-band top, the study from r²SCAN's energies, in HSE06's gap of 4.5 eV, has (+1/0) unsettled at 0.58 eV; (0/−1) at 1.41 eV. That puts (0/−1) 3.12 eV below HSE06's conduction-band bottom. That study's energy at a charge of 0 isn't plain r²SCAN's, whose self-interaction tends to spread a carrier. The trapped hole's energy is taken from its orbital, as calculated in the same structure without that carrier. Not all of that study's levels are settled.", "At a charge of −1, it has 4 N at 2.31 to 2.39 Å, where Al had 4 N at 1.89 to 1.92 Å. At a charge of 0, with one unpaired electron and 71% of the atoms' spin on one N, it has 4 N at 2.33 to 2.39 Å, where Al had 4 N at 1.89 to 1.92 Å. At a charge of +1, with two unpaired electrons and 70% of the atoms' spin on two N, it has 4 N at 2.31 to 2.37 Å, where Al had 4 N at 1.89 to 1.92 Å. At a charge of +2, with three unpaired electrons and 70% of the atoms' spin on three N, it has 4 N at 2.30 to 2.37 Å, where Al had 4 N at 1.89 to 1.92 Å.", "The defect's own relaxation in DD-RSH-CAM gained 0.14 eV at +3, 0.32 eV at +2, 0.30 eV at +1, 0.04 eV at 0 and 0.01 eV at −1. With self-interaction taken out, the study in r²SCAN traps a hole 1.41 eV from the valence-band top, at a charge of 0. Methods can differ by half an eV or more on such a carrier, even on one structure.", "At a charge of 0 the defect can capture an electron from the conduction-band bottom, which frees 3.52 eV. The atoms then move, by 2.5 amu^½ Å in mass-weighted distance, and give 0.79 eV to phonons, so the emission peaks at 2.73 eV. Of that relaxation, 0.20 eV is the correction for the cell's size, mostly for the ions' polarisation beyond it. The motion and its forces are only those within the cell. By the forces that set off that motion, the phonons' mean energy is 67 meV, and so the Huang–Rhys factor is 12. That makes the band 0.54 eV wide at half its height in the cold, and 0.58 eV at 300 K. The two states' parabolas cross 2.4 eV up, which is the classical barrier to capture without light. Any error in DD-RSH-CAM's gap passes into these energies. Stiff modes rule the phonons' mean energy, so the Huang–Rhys factor is a lower bound. This hybrid's light, as it's calculated here, wasn't checked against measurement.", "The search can miss holes that are trapped on separate anions, and the hybrid was given a further start for them only where its notes say so, on one choice of atoms. So a state with several holes may lie lower than any here, by some tenths of an eV or more, which would move or add levels on the valence band's side."]}, "run_times": ["HSE06 single point, with a search for lower states, in our DFT code, 2 runs (64 atoms): 61 to 89 s each on 8 vCPUs (AMD EPYC, Intel Xeon).", "HSE06 relaxation, with a search for lower states, in our DFT code, 8 runs (64 atoms): 68 to 1,006 s each on 8 vCPUs (AMD EPYC, Intel Xeon).", "HSE06 band edges of the host in our DFT code (16 atoms): 20 s on 16 vCPUs (AMD EPYC).", "HSE06 relaxation of the host's own cell in our DFT code (16 atoms): 82 s on 8 vCPUs (Intel Xeon).", "HSE06 band edges of the host in our DFT code (16 atoms): 69 s on 8 vCPUs (Intel Xeon).", "DD-RSH-CAM single point, with a search for lower states, in our DFT code, 2 runs (64 atoms): 93 to 201 s each on 8 vCPUs (AMD EPYC).", "DD-RSH-CAM relaxation, with a search for lower states, in our DFT code, 9 runs (64 atoms): 85 to 1,062 s each on 8 vCPUs (AMD EPYC, Intel Xeon).", "DD-RSH-CAM band edges of the host in our DFT code (16 atoms): 29 s on 16 vCPUs (AMD EPYC).", "DD-RSH-CAM relaxation of the host's own cell in our DFT code (16 atoms): 123 s on 8 vCPUs (Intel Xeon).", "DD-RSH-CAM band edges of the host in our DFT code (16 atoms): 55 s on 8 vCPUs (Intel Xeon).", "HSE06 single point of a reference in our DFT code, 2 runs (1 atoms): 12 to 29 s each on 8 vCPUs (AMD EPYC).", "r²SCAN single point, with a search for lower states, in our DFT code, 4 runs (64 atoms): 17 to 86 s each on 8 vCPUs (AMD EPYC).", "r²SCAN single point of a reference in our DFT code, 2 runs (1 atoms): 3 to 7 s each on 8 vCPUs (AMD EPYC)."]}